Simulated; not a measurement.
{"series": "the step X–Y + H₂O → X–OH + H–Y (X and Y are the bond's own atoms), at the bonds of one interface in a stack of amorphous SiO₂ on β-Ga₂O₃(-201), at interface 1, β-Ga₂O₃(-201) under amorphous SiO₂", "what_changes": "the bond", "about": "These values are gathered from the members' own records, and the series may have further members that aren't given here. A pair of members is compared in the methods that have both. The methods disagree on it if two put it in opposite orders, each by more than any stated margin, and it's otherwise too close to tell if one is within that margin. Signs are counted likewise. A percentage is null where the mean size is within the margin. Agreement between methods doesn't show that they're right.", "quantities": [{"quantity": "the barrier from the start, in eV", "methods_and_checks": ["Plane-wave PAW DFT, with waves that fade out about a cutoff of 510 eV and end at 561, the one k-point (¼, ¼, ¼) and 0.01 eV of Gaussian smearing. A learned potential proposed each route, and r²SCAN and HSE06 each relaxed its ends and its elastic band, unless a member's note says otherwise. The other hybrids are single points on HSE06's path, and the other functionals on r²SCAN's. Each member has its own lowest route, so the partner atoms can differ, as well as what the series changes. A route has a start and an end. Each is this route's own local minimum, with the reactants or the products side by side, and their lowest form can lie well under it. Against 10 measured activation energies of H₂'s reaction with dangling bonds and of the H's loss, with zero-point terms, HSE06 was 0.35 eV off on average (16% of their size). That missed our marks, but beat predicting no change between like cases. The others' mean misses were: HISS 0.36 eV (17%), r²SCAN 0.39 eV (18%). At the Si and Ge of a channel, its barriers counted from H₂ in the gas were on average 0.33 eV too low (21%), and its energies to free an H atom 0.48 eV too high (18%). Some of the measured barriers count from H₂ dissolved in the oxide, which could move that first error by 0.1 eV (6%) either way. Those are all in Si, SiGe, SiC or SiO₂, and no other material's, passivant's or step's energy was checked. On amorphous SiO₂ on β-Ga₂O₃(-201): In HSE06 the clean stack has filled states on O up to 0.4 eV over the crystal's valence edge, which can take a hole from a defect."], "members": [{"member": "one of the stack's own Ga–O bonds, at Ga58–O185, 0.0 Å into the β-Ga₂O₃ from interface 1, β-Ga₂O₃(-201) under amorphous SiO₂", "note": "In HSE06 and r²SCAN the step between the relaxed ends differs from its name, as Si181–O250 also forms. In HSE06 and r²SCAN no part of the molecule ends on the bond's own Ga58.", "HSE06": 0.34, "HISS": 0.21, "r²SCAN": 0.39, "r²SCAN+rVV10": 0.41, "RPBE": 0.73}, {"member": "one of the stack's own Si–O bonds, at Si182–O220, 1.7 Å into the amorphous SiO₂ from interface 1, β-Ga₂O₃(-201) under amorphous SiO₂", "note": "In HSE06 and r²SCAN the step between the relaxed ends differs from its name, as O203–H252 also forms and Si182–O250 is bonded at both ends.", "HSE06": 0.07, "HISS": 0.02, "r²SCAN": 0.07, "r²SCAN+rVV10": 0.08, "RPBE": 0.12}], "agreement": {"margin": 0.05, "all methods": {"on_each_member's_sign": {"agree": 1, "disagree": 0, "too_close_to_tell": 1}, "on_each_pair's_order": {"agree": 1, "disagree": 0}}, "HISS against HSE06": {"on_each_member's_sign": {"agree": 1, "disagree": 0, "too_close_to_tell": 1}, "on_each_pair's_order": {"agree": 1, "disagree": 0}, "mean_difference": -0.09, "mean_absolute_difference_as_percent_of_the_mean_size": 43.9, "mean_absolute_difference_in_changes_between_members_as_percent_of_their_mean_size": 29.6}, "r²SCAN against HSE06": {"on_each_member's_sign": {"agree": 2, "disagree": 0}, "on_each_pair's_order": {"agree": 1, "disagree": 0}, "mean_difference": 0.025, "mean_absolute_difference_as_percent_of_the_mean_size": 12.2, "mean_absolute_difference_in_changes_between_members_as_percent_of_their_mean_size": 18.5}, "r²SCAN+rVV10 against HSE06": {"on_each_member's_sign": {"agree": 2, "disagree": 0}, "on_each_pair's_order": {"agree": 1, "disagree": 0}, "mean_difference": 0.04, "mean_absolute_difference_as_percent_of_the_mean_size": 19.5, "mean_absolute_difference_in_changes_between_members_as_percent_of_their_mean_size": 22.2}, "RPBE against HSE06": {"on_each_member's_sign": {"agree": 2, "disagree": 0}, "on_each_pair's_order": {"agree": 1, "disagree": 0}, "mean_difference": 0.22, "mean_absolute_difference_as_percent_of_the_mean_size": 107.3, "mean_absolute_difference_in_changes_between_members_as_percent_of_their_mean_size": 125.9}}}, {"quantity": "the reverse barrier, in eV", "methods_and_checks": ["Plane-wave PAW DFT, with waves that fade out about a cutoff of 510 eV and end at 561, the one k-point (¼, ¼, ¼) and 0.01 eV of Gaussian smearing. A learned potential proposed each route, and r²SCAN and HSE06 each relaxed its ends and its elastic band, unless a member's note says otherwise. The other hybrids are single points on HSE06's path, and the other functionals on r²SCAN's. Each member has its own lowest route, so the partner atoms can differ, as well as what the series changes. A route has a start and an end. Each is this route's own local minimum, with the reactants or the products side by side, and their lowest form can lie well under it. Against 10 measured activation energies of H₂'s reaction with dangling bonds and of the H's loss, with zero-point terms, HSE06 was 0.35 eV off on average (16% of their size). That missed our marks, but beat predicting no change between like cases. The others' mean misses were: HISS 0.36 eV (17%), r²SCAN 0.39 eV (18%). At the Si and Ge of a channel, its barriers counted from H₂ in the gas were on average 0.33 eV too low (21%), and its energies to free an H atom 0.48 eV too high (18%). Some of the measured barriers count from H₂ dissolved in the oxide, which could move that first error by 0.1 eV (6%) either way. Those are all in Si, SiGe, SiC or SiO₂, and no other material's, passivant's or step's energy was checked. On amorphous SiO₂ on β-Ga₂O₃(-201): In HSE06 the clean stack has filled states on O up to 0.4 eV over the crystal's valence edge, which can take a hole from a defect."], "members": [{"member": "one of the stack's own Ga–O bonds, at Ga58–O185, 0.0 Å into the β-Ga₂O₃ from interface 1, β-Ga₂O₃(-201) under amorphous SiO₂", "note": "In HSE06 and r²SCAN the step between the relaxed ends differs from its name, as Si181–O250 also forms. In HSE06 and r²SCAN no part of the molecule ends on the bond's own Ga58.", "HSE06": 0.81, "HISS": 0.82, "r²SCAN": 0.81, "r²SCAN+rVV10": 0.81, "RPBE": 0.92}, {"member": "one of the stack's own Si–O bonds, at Si182–O220, 1.7 Å into the amorphous SiO₂ from interface 1, β-Ga₂O₃(-201) under amorphous SiO₂", "note": "In HSE06 and r²SCAN the step between the relaxed ends differs from its name, as O203–H252 also forms and Si182–O250 is bonded at both ends.", "HSE06": 1.11, "HISS": 1.13, "r²SCAN": 1.11, "r²SCAN+rVV10": 1.11, "RPBE": 1.08}], "agreement": {"margin": 0.05, "all methods": {"on_each_member's_sign": {"agree": 2, "disagree": 0}, "on_each_pair's_order": {"agree": 1, "disagree": 0}}, "HISS against HSE06": {"on_each_member's_sign": {"agree": 2, "disagree": 0}, "on_each_pair's_order": {"agree": 1, "disagree": 0}, "mean_difference": 0.015, "mean_absolute_difference_as_percent_of_the_mean_size": 1.6, "mean_absolute_difference_in_changes_between_members_as_percent_of_their_mean_size": 3.3}, "r²SCAN against HSE06": {"on_each_member's_sign": {"agree": 2, "disagree": 0}, "on_each_pair's_order": {"agree": 1, "disagree": 0}, "mean_difference": 0.0, "mean_absolute_difference_as_percent_of_the_mean_size": 0.0, "mean_absolute_difference_in_changes_between_members_as_percent_of_their_mean_size": 0.0}, "r²SCAN+rVV10 against HSE06": {"on_each_member's_sign": {"agree": 2, "disagree": 0}, "on_each_pair's_order": {"agree": 1, "disagree": 0}, "mean_difference": 0.0, "mean_absolute_difference_as_percent_of_the_mean_size": 0.0, "mean_absolute_difference_in_changes_between_members_as_percent_of_their_mean_size": 0.0}, "RPBE against HSE06": {"on_each_member's_sign": {"agree": 2, "disagree": 0}, "on_each_pair's_order": {"agree": 1, "disagree": 0}, "mean_difference": 0.04, "mean_absolute_difference_as_percent_of_the_mean_size": 7.3, "mean_absolute_difference_in_changes_between_members_as_percent_of_their_mean_size": 46.7}}}, {"quantity": "the reaction energy, in eV", "methods_and_checks": ["Plane-wave PAW DFT, with waves that fade out about a cutoff of 510 eV and end at 561, the one k-point (¼, ¼, ¼) and 0.01 eV of Gaussian smearing. A learned potential proposed each route, and r²SCAN and HSE06 each relaxed its ends and its elastic band, unless a member's note says otherwise. The other hybrids are single points on HSE06's path, and the other functionals on r²SCAN's. Each member has its own lowest route, so the partner atoms can differ, as well as what the series changes. A route has a start and an end. Each is this route's own local minimum, with the reactants or the products side by side, and their lowest form can lie well under it. Against 10 measured activation energies of H₂'s reaction with dangling bonds and of the H's loss, with zero-point terms, HSE06 was 0.35 eV off on average (16% of their size). That missed our marks, but beat predicting no change between like cases. The others' mean misses were: HISS 0.36 eV (17%), r²SCAN 0.39 eV (18%). At the Si and Ge of a channel, its barriers counted from H₂ in the gas were on average 0.33 eV too low (21%), and its energies to free an H atom 0.48 eV too high (18%). Some of the measured barriers count from H₂ dissolved in the oxide, which could move that first error by 0.1 eV (6%) either way. Those are all in Si, SiGe, SiC or SiO₂, and no other material's, passivant's or step's energy was checked. On amorphous SiO₂ on β-Ga₂O₃(-201): In HSE06 the clean stack has filled states on O up to 0.4 eV over the crystal's valence edge, which can take a hole from a defect."], "members": [{"member": "one of the stack's own Ga–O bonds, at Ga58–O185, 0.0 Å into the β-Ga₂O₃ from interface 1, β-Ga₂O₃(-201) under amorphous SiO₂", "note": "In HSE06 and r²SCAN the step between the relaxed ends differs from its name, as Si181–O250 also forms. In HSE06 and r²SCAN no part of the molecule ends on the bond's own Ga58.", "HSE06": -0.48, "HISS": -0.61, "r²SCAN": -0.42, "r²SCAN+rVV10": -0.4, "RPBE": -0.18}, {"member": "one of the stack's own Si–O bonds, at Si182–O220, 1.7 Å into the amorphous SiO₂ from interface 1, β-Ga₂O₃(-201) under amorphous SiO₂", "note": "In HSE06 and r²SCAN the step between the relaxed ends differs from its name, as O203–H252 also forms and Si182–O250 is bonded at both ends.", "HSE06": -1.04, "HISS": -1.11, "r²SCAN": -1.04, "r²SCAN+rVV10": -1.03, "RPBE": -0.96}], "agreement": {"margin": 0.05, "all methods": {"on_each_member's_sign": {"agree": 2, "disagree": 0}, "on_each_pair's_order": {"agree": 1, "disagree": 0}}, "HISS against HSE06": {"on_each_member's_sign": {"agree": 2, "disagree": 0}, "on_each_pair's_order": {"agree": 1, "disagree": 0}, "mean_difference": -0.1, "mean_absolute_difference_as_percent_of_the_mean_size": 13.2, "mean_absolute_difference_in_changes_between_members_as_percent_of_their_mean_size": 10.7}, "r²SCAN against HSE06": {"on_each_member's_sign": {"agree": 2, "disagree": 0}, "on_each_pair's_order": {"agree": 1, "disagree": 0}, "mean_difference": 0.03, "mean_absolute_difference_as_percent_of_the_mean_size": 3.9, "mean_absolute_difference_in_changes_between_members_as_percent_of_their_mean_size": 10.7}, "r²SCAN+rVV10 against HSE06": {"on_each_member's_sign": {"agree": 2, "disagree": 0}, "on_each_pair's_order": {"agree": 1, "disagree": 0}, "mean_difference": 0.045, "mean_absolute_difference_as_percent_of_the_mean_size": 5.9, "mean_absolute_difference_in_changes_between_members_as_percent_of_their_mean_size": 12.5}, "RPBE against HSE06": {"on_each_member's_sign": {"agree": 2, "disagree": 0}, "on_each_pair's_order": {"agree": 1, "disagree": 0}, "mean_difference": 0.19, "mean_absolute_difference_as_percent_of_the_mean_size": 25.0, "mean_absolute_difference_in_changes_between_members_as_percent_of_their_mean_size": 39.3}}}, {"quantity": "the top's height over the separated reactants, with the site neutral, any molecule in the gas and any carrier at the band edge of β-Ga₂O₃, in eV", "methods_and_checks": ["Plane-wave PAW DFT, with waves that fade out about a cutoff of 510 eV and end at 561, the one k-point (¼, ¼, ¼) and 0.01 eV of Gaussian smearing. A learned potential proposed each route, and r²SCAN and HSE06 each relaxed its ends and its elastic band, unless a member's note says otherwise. The other hybrids are single points on HSE06's path, and the other functionals on r²SCAN's. Each member has its own lowest route, so the partner atoms can differ, as well as what the series changes. A route has a start and an end. Each is this route's own local minimum, with the reactants or the products side by side, and their lowest form can lie well under it. Against 10 measured activation energies of H₂'s reaction with dangling bonds and of the H's loss, with zero-point terms, HSE06 was 0.35 eV off on average (16% of their size). That missed our marks, but beat predicting no change between like cases. The others' mean misses were: HISS 0.36 eV (17%), r²SCAN 0.39 eV (18%). At the Si and Ge of a channel, its barriers counted from H₂ in the gas were on average 0.33 eV too low (21%), and its energies to free an H atom 0.48 eV too high (18%). Some of the measured barriers count from H₂ dissolved in the oxide, which could move that first error by 0.1 eV (6%) either way. Those are all in Si, SiGe, SiC or SiO₂, and no other material's, passivant's or step's energy was checked. On amorphous SiO₂ on β-Ga₂O₃(-201): In HSE06 the clean stack has filled states on O up to 0.4 eV over the crystal's valence edge, which can take a hole from a defect."], "members": [{"member": "one of the stack's own Ga–O bonds, at Ga58–O185, 0.0 Å into the β-Ga₂O₃ from interface 1, β-Ga₂O₃(-201) under amorphous SiO₂", "note": "In HSE06 and r²SCAN the step between the relaxed ends differs from its name, as Si181–O250 also forms. In HSE06 and r²SCAN no part of the molecule ends on the bond's own Ga58.", "HSE06": 0.23, "HISS": 0.02, "r²SCAN": 0.02, "r²SCAN+rVV10": -0.2, "RPBE": 1.18}, {"member": "one of the stack's own Si–O bonds, at Si182–O220, 1.7 Å into the amorphous SiO₂ from interface 1, β-Ga₂O₃(-201) under amorphous SiO₂", "note": "In HSE06 and r²SCAN the step between the relaxed ends differs from its name, as O203–H252 also forms and Si182–O250 is bonded at both ends.", "HSE06": 0.86, "HISS": 0.74, "r²SCAN": 0.64, "r²SCAN+rVV10": 0.42, "RPBE": 1.66}], "agreement": {"margin": 0.05, "all methods": {"on_each_member's_sign": {"agree": 1, "disagree": 1}, "on_each_pair's_order": {"agree": 1, "disagree": 0}}, "HISS against HSE06": {"on_each_member's_sign": {"agree": 1, "disagree": 0, "too_close_to_tell": 1}, "on_each_pair's_order": {"agree": 1, "disagree": 0}, "mean_difference": -0.165, "mean_absolute_difference_as_percent_of_the_mean_size": 30.3, "mean_absolute_difference_in_changes_between_members_as_percent_of_their_mean_size": 14.3}, "r²SCAN against HSE06": {"on_each_member's_sign": {"agree": 1, "disagree": 0, "too_close_to_tell": 1}, "on_each_pair's_order": {"agree": 1, "disagree": 0}, "mean_difference": -0.215, "mean_absolute_difference_as_percent_of_the_mean_size": 39.4, "mean_absolute_difference_in_changes_between_members_as_percent_of_their_mean_size": 1.6}, "r²SCAN+rVV10 against HSE06": {"on_each_member's_sign": {"agree": 1, "disagree": 1}, "on_each_pair's_order": {"agree": 1, "disagree": 0}, "mean_difference": -0.435, "mean_absolute_difference_as_percent_of_the_mean_size": 79.8, "mean_absolute_difference_in_changes_between_members_as_percent_of_their_mean_size": 1.6}, "RPBE against HSE06": {"on_each_member's_sign": {"agree": 2, "disagree": 0}, "on_each_pair's_order": {"agree": 1, "disagree": 0}, "mean_difference": 0.875, "mean_absolute_difference_as_percent_of_the_mean_size": 160.6, "mean_absolute_difference_in_changes_between_members_as_percent_of_their_mean_size": 23.8}}}]}